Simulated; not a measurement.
{"formula": "Ba2VN3", "space_group": "Cmce", "property": "elastic stiffness", "method": {"name": "r²SCAN, from the stresses under strains of about 1% with the atoms relaxed, at 0 K", "program": "dft", "known_error": "In our tests of r²SCAN on semiconductors and insulators without moments, the bulk modulus was typically 6% from the measured one (167 crystals), and the shear modulus 4%, mostly too high (57)."}, "notes": ["The constants are the independent ones, in Voigt's notation, with x along a and y in the plane of a and b.", "The first three moduli are a polycrystal's, as Hill's means of Reuss's and Voigt's bounds, and they give the sound speeds and the Debye temperature. The hydrostatic bulk modulus is a single crystal's, in the limit of zero pressure. The minimum conductivity is Cahill's estimate of what vibrations alone would carry in the same solid fully disordered, at high temperature, and isn't the crystal's.", "An elastically stable crystal can still have unstable vibrations.", "The remaining notes are on the crystal's structure and ground state.", "The gap in r²SCAN is typically 20 to 30% too narrow, by our tests."], "structure": {"cell": {"a": 5.885, "b": 11.576, "c": 12.998}, "sites": [["Ba", "8f", 0, 0.0558, 0.1456], ["Ba", "8f", 0, 0.1411, 0.5775], ["V", "8f", 0, 0.245, 0.3321], ["N", "8e", 0.25, 0.277, 0.25], ["N", "8f", 0, 0.0961, 0.3658], ["N", "8f", 0, 0.1665, 0.9426]], "relaxed_in": "r²SCAN", "starting_structure": "a calculated one from the Materials Project"}, "values": {"bulk_modulus_GPa": 80.5, "shear_modulus_GPa": 33.5, "young_modulus_GPa": 88.3, "poisson_ratio": 0.32, "elastically_stable": true, "elastic_constants_GPa": {"C11": 166, "C12": 40.2, "C13": 45.1, "C22": 126, "C23": 54.8, "C33": 156, "C44": 24.0, "C55": 41.9, "C66": 16.6}, "density_g_per_cm3": 5.51, "hydrostatic_bulk_modulus_GPa": 80.0, "bulk_modulus_bounds_GPa": [80.0, 80.9], "shear_modulus_bounds_GPa": [30.1, 37.0], "universal_anisotropy_index": 1.2, "bulk_over_shear_modulus": 2.4, "young_moduli_along_x_y_z_GPa": [148, 103, 127], "linear_compressibilities_along_x_y_z_per_TPa": [3.81, 5.2, 3.49], "longitudinal_sound_speed_km_per_s": 4.76, "transverse_sound_speed_km_per_s": 2.47, "mean_sound_speed_km_per_s": 2.76, "debye_temperature_K": 311, "minimum_lattice_thermal_conductivity_W_per_m_K": 0.77}, "ground_state": {"method": "r²SCAN", "program": "dft", "energy_above_hull_meV_per_atom": 0, "magnetic_order": "none"}, "run_times": {"this_property": ["r²SCAN relaxation in a fixed cell for the elastic constants, 6 runs (24 atoms, 48 k-points): from 21 s (2 steps) to 2.8 min (5 steps) on 4 vCPUs, summing to 6.8 min.", "r²SCAN relaxation in a fixed cell for the elastic constants (24 atoms, 48 k-points, 5 steps): 25 s on 16 vCPUs (Intel Xeon).", "Together these used 34 vCPU-minutes."]}}